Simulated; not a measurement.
{"property": "core-level binding energies and their shifts (XPS)", "surface": "α-quartz SiO₂(0001) with 9.7 geminal silanols per nm²", "species": "CH2 (methylene), after a reaction on the surface. It has become CH3O (with OH from the slab, bonded to the surface's Si). Within the slab 1 Si–O bond opened.", "structure_from": "r²SCAN+rVV10 in our DFT code relaxed it, after a search with a learned potential. That search was for the whole adsorbate and met this product on the way, so other products may lie lower, and the barrier to it wasn't calculated. In that functional it lies at -2.53 eV from the clean slab and the free adsorbate.", "series": ["Core levels of the products of the adsorption of CHx on α-quartz SiO₂(0001) with 9.7 geminal silanols per nm², changing the number of H", "Core levels of the products of the adsorption of CH2 on hydroxylated SiO₂, changing its form and face"], "slab": "The slab was cut from the bulk crystal, with five planes of Si. Its lowest layers are held at the bulk's places, and their cut bonds are capped with OH. Its top was annealed with the learned potential PET-MAD-S 1.6, and r²SCAN+rVV10 then chose among several forms. Here its cell has 35 Si, 84 O, 30 H and C in all, on 1.44 nm², which makes 0.70 of the added species per nm².", "definition": "A binding energy is the energy that takes one electron out of that atom's core shell, with the other electrons relaxed and the nuclei held, as in the main line of an X-ray photoelectron spectrum (XPS). It counts from the clean face's vacuum level, with the substrate's own lines held where they are on the clean face, as spectra are aligned in practice. A measured spectrum counts from the sample's Fermi level, and so lies several eV lower, so it's the distances between the lines here, the substrate's included, that compare with one. A shift is this line less the other, so that a positive one is a higher binding energy. Its initial-state part is the change in the depth of the shell's Kohn–Sham level without a hole, and its final-state part is the rest, which is negative where the hole is better screened. Satellites, multiplets and vibrations are left out.", "method": "Plane-wave PAW DFT in VASP 6.6.1, in r²SCAN, HSE06 and PBEsol, all on that one structure, with a cutoff of 450 eV, real-space projectors, Gaussian smearing of 0.05 eV, the Γ point, and the Coulomb kernel cut off across the vacuum. The PAW files are Si_GW, O, H and C. Each energy is the difference of two self-consistent total energies, with and without the hole (ΔSCF). The hole is spherical and has no spin, and the rest of the core is frozen. The runs have no spin. The electron leaves the slab. Our own classical correction turns the thin slab, with a hole in every cell, into a thick solid with one hole. It treats the hole as a charge in a layered dielectric (after Komsa and Pasquarello, Phys. Rev. Lett. 110, 095505, 2013), whose permittivity is the slab's own answer to a field in r²SCAN. With a hole the bands' fillings are held, with few or no empty bands, so VASP's warnings of too few bands and of their order are expected. The energy is minimised until a step gains under 3 meV, or for at most 16 steps (twice, if those still gain over 30), in PBEsol from the ground state's orbitals, and then in each other functional from the last one's. That aims at the state which grows out of the ground state, though where the hole pulls an empty level down, electrons can drift into it. Charges are Bader's, from critic2, and count the hole's own. They're only a rough guide to a shift, since a hole makes its atom's basin swell, and the border between two atoms of one element moves easily. So a species' gain of Bader electrons overstates what the hole draws from the slab, most of all where its atom is bonded to the surface. A bond here is a distance within about 0.4 Å of the sum of two covalent radii.", "scale": "The calculation gives only differences, so each functional is made to match one measured line of each element, which no shift depends on: C 1s at 290.84 eV in CH4 gas (as given by Wang and Chong, 2025); Si 2p3/2 at 107.1 eV in SiH4 gas (our estimate from the 107.3 eV that Ozaki et al., 2016 give for Si 2p, which we take for the doublet's centre); O 1s at 539.9 eV in H2O gas (as given by Ozaki et al., 2016).", "known_errors": "Our lab check was on OH, water and small molecules on oxides, half of them on TiO₂. r²SCAN missed 14 measured shifts between two lines of one element in one sample by 0.30 eV on average, or 11% of their mean size (HSE06 by 0.31 eV and PBEsol by 0.29 eV), and by 1.1 at most, and had the right sign in 14 of the 14 of 0.2 eV or more. It missed 4 distances between lines of unlike elements by 0.34 eV on average, or 0.16% (HSE06 by 0.26 eV and PBEsol by 0.53 eV), and by 0.5 at most. That met our own marks. It had no case like this one, with such a species on this sort of substrate, so these values' errors may be larger. On the molecules by which we chose the PAW files, r²SCAN's shifts differed on average from those of all-electron PySCF, whose whole core relaxes, by 0.05 eV for C (1%; 10 molecules; 0.03 eV in the final-state part alone), 0.18 eV for Si (7%; 6 molecules; 0.11 eV in the final-state part alone) and 0.03 eV for O (2%; 8 molecules; 0.05 eV in the final-state part alone). In tests on a few insulators and semiconductors, a line moved by 0.03 eV on average and 0.16 at most with the holes twice as far apart, at the same coverage (21 holes, in PBEsol); by 0.03 eV on average and 0.10 at most with a thicker slab (9 holes, in PBEsol); by 0.01 eV on average and 0.08 at most with a finer k-mesh (15 holes, in PBEsol); by 0.03 eV on average and 0.13 at most with a cutoff of 600 eV and exact projectors (9 holes, in r²SCAN). Between our thin slabs of one compound, the distance of the substrate's own lines from each other varies by up to about 0.4 eV (0.7 in SrTiO₃). No shift of a surface species from a free molecule was checked against measurements, and such a one also has the error of the face's vacuum level. The lines are for this coverage, and include the field of the species in the other cells. In three PBEsol tests outside metals, a quarter of the coverage moved a line by 0.14 to 0.37 eV, or 14 to 27% of the species' change to the vacuum level. A line also depends on its structure: bonds 0.02 Å shorter moved one molecule's Hf 4f by 0.22 eV.", "substrate": {"about": "Its own lines are of a hole on one atom near the clean slab's middle, which is only 5 Å under its outermost atoms, moved by their initial-state shifts to the mean of that element's atoms there.", "binding_energy_eV": {"Si 2p3/2": {"r²SCAN": 108.69, "HSE06": 108.74, "PBEsol": 108.44}, "O 1s": {"r²SCAN": 538.0, "HSE06": 537.98, "PBEsol": 537.98}}, "electronic_permittivity_in_the_slab's_middle_in_r²SCAN": 2.4, "change_of_the_vacuum_level_from_the_clean_face's_in_r²SCAN_eV": -0.14}, "lines": [{"line": "C 1s", "atom": "C1", "which_is": "C in CH2, bonded to 2 H, and to O and Si of the surface", "atoms_like_it_with_itself": 1, "bond_lengths_ang": {"H": [1.1, 1.1], "surface O": [1.43], "surface Si": [1.87]}, "height_over_the_clean_face's_outermost_heavy_atom_ang": 0.7, "binding_energy_eV": {"r²SCAN": 291.67, "HSE06": 291.74, "PBEsol": 291.68}, "shifts": [{"from": "free CH4's C bonded to 4 H", "eV": {"r²SCAN": 0.83, "HSE06": 0.9, "PBEsol": 0.84}, "initial-state_part_in_r²SCAN_eV": 2.4, "final-state_part_in_r²SCAN_eV": -1.57}], "in_r²SCAN": {"bader_charge_without_and_with_the_hole_e": [-0.16, -0.86], "species'_gain_of_bader_electrons_with_the_hole": 0.71, "correction_for_the_hole's_images_already_included_eV": 2.42}}, {"line": "Si 2p3/2", "atom": "Si2", "which_is": "surface Si bonded to 3 O, and to C of the species", "atoms_like_it_with_itself": 1, "bond_lengths_ang": {"O": [1.62, 1.63, 1.63], "species C": [1.87]}, "height_over_the_clean_face's_outermost_heavy_atom_ang": -1.0, "binding_energy_eV": {"r²SCAN": 108.05, "HSE06": 108.11, "PBEsol": 107.87}, "shifts": [{"from": "the substrate's own line", "eV": {"r²SCAN": -0.64, "HSE06": -0.62, "PBEsol": -0.57}, "initial-state_part_in_r²SCAN_eV": -0.58, "final-state_part_in_r²SCAN_eV": -0.06}], "in_r²SCAN": {"bader_charge_without_and_with_the_hole_e": [3.11, 2.96], "correction_for_the_hole's_images_already_included_eV": 2.29}}, {"line": "O 1s", "atom": "O3", "which_is": "surface O bonded to H, and to C of the species", "atoms_like_it_with_itself": 1, "bond_lengths_ang": {"H": [0.97], "species C": [1.43]}, "hydrogen_bonds": ["donated to O, 1.88 Å from the H", "accepted from O, 1.61 Å from the H"], "height_over_the_clean_face's_outermost_heavy_atom_ang": 0.6, "binding_energy_eV": {"r²SCAN": 538.6, "HSE06": 538.62, "PBEsol": 538.64}, "shifts": [{"from": "the substrate's own line", "eV": {"r²SCAN": 0.59, "HSE06": 0.64, "PBEsol": 0.66}, "initial-state_part_in_r²SCAN_eV": 0.2, "final-state_part_in_r²SCAN_eV": 0.39}], "in_r²SCAN": {"bader_charge_without_and_with_the_hole_e": [-1.22, -0.74], "correction_for_the_hole's_images_already_included_eV": 2.41}}], "agreement_of_the_functionals": {"shifts_whose_sign_they_agree_on": 3, "shifts_whose_sign_they_disagree_on": 0, "their_mean_span": "0.07 eV, or 10% of the shifts' mean size"}, "clean_face's_top_atoms'_binding_energies_in_r²SCAN_eV": ["O bonded to H and Si, 0.3 Å deep: 538.32", "Si bonded to 4 O, 1.0 Å deep: 108.69", "O bonded to 2 Si, 1.5 Å deep: 538.17", "O bonded to 2 Si, 2.3 Å deep: 538.12", "Si bonded to 4 O, 2.8 Å deep: 108.73"], "structure": {"about": "In Å, with z along the outward normal. The atoms with lines are numbered, and the rest of the species and the slab's nearest atoms follow.", "cell_ang": [[12.878, 0.0, 0.0], [-6.439, 11.153, 0.0], [0.0, 0.0, 21.0]], "atoms": ["C1 0.00 0.00 0.00", "Si2 0.77 -0.52 -1.62", "O3 -0.92 1.10 -0.03", "H 0.81 0.28 0.69", "H -0.48 -0.88 0.45", "H -1.75 0.77 -0.42", "H -0.19 2.41 -0.59", "O 1.90 0.52 -2.16", "O -0.32 -0.68 -2.82", "O 1.66 -1.84 -1.24", "H 1.22 -2.66 -0.92", "O 0.37 3.15 -0.96", "O -3.36 -0.02 -0.99", "H 3.39 -1.33 -0.73", "O -2.78 2.14 -2.16", "Si 2.30 1.36 -3.48", "Si -1.35 -1.79 -3.41", "O -1.82 -2.66 -2.14", "H -3.74 -0.90 -0.81", "O 1.98 -2.73 -4.14", "Si -4.06 1.25 -1.71", "O 1.00 2.05 -4.12"]}, "run_times": ["the ground state of a slab in VASP, in PBEsol and then r²SCAN and then HSE06, with its answer to a field (150 atoms): 1,677 s on 16 vCPUs (AMD EPYC).", "a core hole of a slab in VASP, in PBEsol and then r²SCAN and then HSE06, 3 runs (150 atoms): 974 to 1,770 s each on 16 vCPUs (AMD EPYC)."]}